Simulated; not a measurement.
{"formula": "MnFeIrGa", "space_group": "F-43m", "property": "plasma frequency and Fermi velocity", "method": {"name": "r²SCAN", "program": "The DFT code and BoltzTraP2 26.3.1", "known_error": "In our tests on 28 metals, its plasma frequencies missed the measured ones by 13% in the median and were mostly too high, most of all in the magnets Fe and FeSn, at 1.7 and 2.6 times the measured."}, "notes": ["BoltzTraP2 interpolated the bands from 213 irreducible k-points. The sums over the Fermi surface are at 300 K, without spin–orbit coupling, averaged over magnetic domains. The plasma frequency is Drude's, unscreened. All electrons are taken to have one mean free path λ, which isn't calculated. Correlations that make electrons heavier are left out.", "These are the figures of the magnetic order that is given, and can change much with that order.", "The remaining notes are on the crystal's structure and ground state.", "r²SCAN puts the magnetic metals Cr, Fe and Co too low in energy beside many of their compounds, so one that has been made can seem unstable, most of all where that element is among its competing phases.", "r²SCAN can give a metal moments that are too large, or that the real one lacks, and can choose the wrong order."], "caution": "The crystal's structure or ground state is in some doubt; see the notes after the results.", "values": {"plasma_frequency_eV": 3.62, "rms_fermi_velocity_1e5_m_per_s": 3.74, "resistivity_times_mean_free_path_1e-16_ohm_m2": 15.6}, "structure": {"cell": {"a": 5.966}, "sites": [["Mn", "4a", 0, 0, 0], ["Fe", "4c", 0.25, 0.25, 0.25], ["Ir", "4d", 0.75, 0.75, 0.75], ["Ga", "4b", 0.5, 0.5, 0.5]], "relaxed_in": "r²SCAN", "starting_structure": "a calculated one from the Open Quantum Materials Database"}, "ground_state": {"method": "r²SCAN", "program": "dft", "energy_above_hull_meV_per_atom": 69, "magnetic_order": "antiferromagnetic"}, "notes_on_the_results": {"notes": ["On their own k-mesh, these sums have 0.48 states per eV and atom at the Fermi level.", "The remaining notes are on the crystal's structure and ground state.", "In its magnetic order, a distortion strains the crystal by up to 1.3% and shifts atoms by up to 0.04 Å, which is averaged out in the structure that is given."]}, "run_times": {"this_property": ["r²SCAN single point with band energies, 3 runs (8 atoms, 864 k-points, spin-polarised): from 18 s (bands at 213 k-points) to 26 s (bands at 320 k-points) on 16 vCPUs (AMD EPYC), summing to 63 s.", "BoltzTraP2, band interpolation and Boltzmann transport, 2 runs (8 atoms, 12 bands): 7 s (98 irreducible k-points) and 7 s (213 irreducible k-points) on 4 vCPUs (AMD EPYC).", "Together these used 18 vCPU-minutes."]}}